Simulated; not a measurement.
{"step": "Al(N(CH3)2)Cl2* → Al(N(CH3)2)Cl* + Cl*", "face": "Al₃Ta(110)", "about": "Part of a network of reactions for the thermal atomic layer deposition of Al3Ta on itself. The slab was cut from the crystal at rev-vdW-DF2's lattice (a = 3.846, c = 8.550 Å), and is 8.1 Å thick, with its lowest 57% of atoms held and Al outermost. In rev-vdW-DF2 it had the lowest surface energy of 23 endings of 9 low-index faces that aren't polar, each in its smallest cell, at chemical potentials midway between those of the film's equilibria with its two neighbouring solids. In rev-vdW-DF2's tests of this slab with Cl, CO and an adatom, a finer k-mesh than the energies' moved an energy of adsorption by up to 0.01 eV (0.7%), a wider cell (where the site was the same) by 0.01 eV (0.6%), and more held layers by 0.04 eV (2.3%), where the percentages are of those energies' mean size.", "method": "Plane-wave PAW DFT in our DFT code. rev-vdW-DF2 made the structures and vibrations, from starts that learned potentials proposed, and r²SCAN+rVV10, optB88-vdW and RPBE are single points on those structures. optB88-vdW is close kin to rev-vdW-DF2, so their agreement shows little, and RPBE has no dispersion, so it binds large fragments too weakly. A star marks what is adsorbed. Each fragment is alone in its cell on a clean face, where a film that grows is crowded and rough. Energies are electronic, with no zero-point energy unless they say so. The slab is Al66Ta18, with its lowest 48 atoms held, in a cell of 1.40 nm² by 25 Å, with a dipole correction. Its k-mesh is 2×2 shifted for structures and 3×3 for energies, which are extrapolated from a Gaussian smearing of 0.2 eV. Each energy had a search for lower electronic states. rev-vdW-DF2's also tested for a magnet, and the other methods have spin only where it found one. Wavenumbers are with the slab held still, so by the reduced mass the stretch of a bond to one of its atoms is too low, by up to about half where that atom is much the lighter. Reactants and products are each at their lowest found, and apart, from runs that aren't among those timed here. Free molecules and solids were relaxed in rev-vdW-DF2 too, in cells and meshes of their own, and each method has one cutoff for them and the slab. Atoms count as bonded within 1.22 times the sum of their covalent radii plus 0.1 Å, and hollows of different stacking aren't told apart.", "search": "The learned potential PET-MAD began 18 scans and 40 guesses with the bonds half made, and refined the lowest, which it also tried at 24 other places. Another learned potential climbed from 32 copies of the lowest tops. DFT tried 3 of the lowest paths, and a lower one may exist. Moves between sites and conformers are taken to be faster than the step. One calculator jumped between all these structures, which is the likely cause of any warning on its trajectory's energy.", "known_errors": ["Against 15 barriers of small molecules on Ru, Rh, Ir and NiAl, derived from measurements (three are those of functionals that match molecular beams, one of them RPBE), the mean absolute error was 0.41 eV (46% of the mean size) in rev-vdW-DF2, 0.50 (55%) in r²SCAN+rVV10, 0.35 (39%) in optB88-vdW and 0.16 (18%) in RPBE. On average rev-vdW-DF2 put the 7 from the gas 0.56 eV (77%) too low, the 5 splittings on the surface 0.29 eV (31%) too low and the 3 recombinations 0.28 eV (22%) too high. In rev-vdW-DF2, 29 differences between them of over 0.2 eV (0.87 on average) were 58% off, and 86% had the right sign. So rev-vdW-DF2 missed our pass mark (0.2 eV and 25%, with differences under 50% off and 85% right in sign). RPBE met it. Trends between faces are barely tested. No measured case had a halogen, a precursor or a large ligand, or was on Mo or a silicide.", "In all 26 whole reactions that were checked against tabulated enthalpies (of metal halides, carbonyls and RuO₄), all four methods put the way from the gaseous precursor to the film too far uphill, by a mean 1.6 to 1.9 eV a molecule (47% to 57% of the mean size). Their spread doesn't show this error, and how it's shared among the steps is unknown.", "A random 162 steps were searched again on PET-MAD alone, about three times as hard and from another seed. In rev-vdW-DF2 its top was over 0.1 eV lower (about 14% of a typical barrier) in 24, and that much higher in 11. Only 10 of the lower ones were converged saddles that lead to the products, and those were at most 0.5 eV lower.", "As a test of the program alone, VASP made r²SCAN+rVV10 single points on the same structures for 1099 steps of smaller fragments without spin. Its barriers differed from our DFT code's by a mean 0.004 eV (0.6% of their mean size), and by at most 0.03."], "outcome": "The top is a saddle that was converged on DFT's forces, with a negative curvature along its mode. DFT relaxations from its two sides gave the structures before and after it. Those could stop at 0.05 eV/Å, so either may be a shelf and no true minimum.", "top_above_the_reactants_eV": {"rev-vdW-DF2": 0.47, "r²SCAN+rVV10": 0.53, "optB88-vdW": 0.48, "RPBE": 0.43, "range": "0.10 eV, 21% of their mean size (0.06 eV without RPBE)"}, "top_above_the_free_molecule_eV": {"rev-vdW-DF2": -2.27, "r²SCAN+rVV10": -2.38, "optB88-vdW": -2.26, "RPBE": -1.09, "range": "1.29 eV, 64% of their mean size (0.12 eV without RPBE)", "signs": "agree"}, "reaction_energy_eV": {"rev-vdW-DF2": 0.51, "r²SCAN+rVV10": 0.58, "optB88-vdW": 0.53, "RPBE": 0.37, "range": "0.21 eV, 42% of their mean size (0.07 eV without RPBE)", "signs": "agree"}, "rates": {"about": "By transition-state theory, at kT/h over the highest in free energy of the top and the two sides, with no tunnelling, diffusion or count of equivalent paths. Where two fragments meet, a constant is per site, and is to be multiplied by both coverages. The adsorbate's atoms vibrate harmonically on a rigid slab, with imaginary modes and those under 50 cm⁻¹ raised to that, which understates the entropy of what is loosely bound.", "°C": [200, 300, 400], "forward": {"rev-vdW-DF2_zero_point_change_to_the_top_eV": -0.02, "rev-vdW-DF2_prefactor_over_the_top_at_300_°C_per_s": "7.1e+12", "log10_rate_constant_per_s": {"rev-vdW-DF2": [8.0, 8.9, 9.5], "r²SCAN+rVV10": [7.4, 8.4, 9.0], "optB88-vdW": [7.9, 8.8, 9.4], "RPBE": [8.4, 9.2, 9.8], "range": [1.0, 0.8, 0.8], "range_without_RPBE": [0.6, 0.5, 0.5]}}, "backward": {"rev-vdW-DF2_zero_point_change_to_the_top_eV": 0.0, "rev-vdW-DF2_prefactor_over_the_top_at_300_°C_per_s": "1.7e+12", "log10_rate_constant_per_s": {"rev-vdW-DF2": [12.7, 12.6, 12.6], "r²SCAN+rVV10": [12.8, 12.7, 12.6], "optB88-vdW": [12.7, 12.7, 12.6], "RPBE": [11.5, 11.7, 11.8], "range": [1.3, 1.0, 0.8], "range_without_RPBE": [0.1, 0.1, 0.0]}}, "from_the_gas": {"about": "Of an ideal gas that is trapped at every collision, and then either leaves or takes this step, on 15 sites a nm².", "collisions_per_site_and_s_at_10_Pa": [6800.0, 6200.0, 5700.0], "log10_chance_per_collision": {"rev-vdW-DF2": [0.0, 0.0, 0.0], "r²SCAN+rVV10": [0.0, 0.0, 0.0], "optB88-vdW": [0.0, 0.0, 0.0], "RPBE": [0.0, 0.0, 0.0], "range": [0.0, 0.0, 0.0], "range_without_RPBE": [0.0, 0.0, 0.0]}}}, "in_rev-vdW-DF2": {"apart": {"Al(N(CH3)2)Cl2*": "Al to 4 Al and 1 Ta; N to 1 Al; Cl to 1 Al", "Al(N(CH3)2)Cl*": "Al to 4 Al and 1 Ta; N to 1 Al", "Cl*": "Cl to 2 Al"}, "along_the_path": {"before": {"eV_against_the_top_on_the_structures_mesh": -0.46, "parting_Al1–Cl12_Å": 2.18, "bonded": "Al to 4 Al and 1 Ta; N to 1 Al; Cl to 1 Al"}, "top": {"eV_against_the_top_on_the_structures_mesh": 0.0, "parting_Al1–Cl12_Å": 3.12, "bonded": "Al to 4 Al and 1 Ta; N to 1 Al; Cl to 2 Al"}, "after": {"eV_against_the_top_on_the_structures_mesh": -0.01, "parting_Al1–Cl12_Å": 3.4, "bonded": "Al to 4 Al and 1 Ta; N to 1 Al; Cl to 2 Al"}}, "at_the_top": {"bonds_to_the_slab_Å": {"Al1–Ta(s)": [2.66], "Al1–Al(s)": [2.78, 2.87, 3.06, 3.09], "N6–Al(s)": [2.03], "Cl12–Al(s)": [2.43, 2.57]}, "own_bonds_Å": {"Al1–N6": 1.96, "C2–N6": 1.48, "N6–C7": 1.48, "Al1–Cl11": 2.16}, "bader_charge_e": -1.16, "bader_charges_e": {"Al1": 1.39, "C2": 0.29, "N6": -1.51, "C7": 0.28, "Cl11": -0.82, "Cl12": -0.85}, "work_function_eV": {"clean": 4.01, "with_it": 4.09}, "d_band_centre_of_the_bonded_atoms_when_clean_eV": 0.47, "largest_move_of_a_slab_atom_Å": 0.19, "wavenumbers_cm-1": "59i 52 63 74 90 123 138 171 178 203 207 247 257 279 347 445 484 513 883 1017 1072 1088 1137 1207 1386 1415 1416 1435 1438 1455 2888 2909 2953 2968 2975 3012", "structure_Å": "Al1 0.00 0.00 1.44; C2 0.68 -2.49 2.98; H3 0.37 -2.07 3.95; H4 1.47 -3.23 3.15; H5 -0.18 -2.99 2.52; N6 1.19 -1.42 2.09; C7 2.39 -0.82 2.72; H8 2.14 -0.41 3.71; H9 3.19 -1.58 2.84; H10 2.79 0.00 2.09; Cl11 -0.49 1.28 3.11; Cl12 -2.59 -1.62 2.09; Ta(s) -0.04 0.15 -1.22; Al(s) -1.42 2.33 -0.02; Al(s) 1.41 -2.02 0.17; Al(s) 1.36 2.32 -0.03; Al(s) -1.44 -2.02 -0.01; Al(s) -4.11 -1.98 0.06"}}, "notes": ["No barrier was sought between the gas and its adsorbed state.", "In rev-vdW-DF2, r²SCAN+rVV10, optB88-vdW the top lies below the reactants or the products, so the barrier is only the rise to the higher of those."], "run_times": ["a search for a fragment's poses with the learned potential PET-MAD (96 atoms): 848 s on 16 vCPUs (AMD EPYC).", "a search for a step's saddles with the learned potential PET-MAD (96 atoms): 738 s on 16 vCPUs (AMD EPYC).", "rev-vdW-DF2 search for a saddle and its ends in our DFT code, with the learned potential PET-MAD choosing the steps, 2 runs (96 atoms): 393 to 1,574 s each on 16 vCPUs (AMD EPYC).", "rev-vdW-DF2 relaxation of a slab in our DFT code (84 atoms): 35 s on 16 vCPUs (AMD EPYC).", "rev-vdW-DF2 single point on a slab in our DFT code, with a search for lower electronic states, 3 runs (84 to 96 atoms): 18 to 335 s each on 16 vCPUs (AMD EPYC, Intel Xeon).", "r²SCAN+rVV10 single point on a slab in our DFT code, with a search for lower electronic states, 2 runs (84 to 96 atoms): 126 to 176 s each on 16 vCPUs (AMD EPYC).", "optB88-vdW single point on a slab in our DFT code, with a search for lower electronic states, 2 runs (84 to 96 atoms): 29 to 53 s each on 16 vCPUs (AMD EPYC).", "RPBE single point on a slab in our DFT code, with a search for lower electronic states, 2 runs (84 to 96 atoms): 28 to 57 s each on 16 vCPUs (AMD EPYC, Intel Xeon).", "searches for saddles and their ends with a learned potential, and not DFT (96 atoms): 19 s on one shared H100.", "rev-vdW-DF2 force constants of an adsorbate by finite differences in our DFT code, 2 runs (96 atoms): 873 to 1,048 s each on 16 vCPUs (AMD EPYC, Intel Xeon)."]}